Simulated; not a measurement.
{"formula": "Ag7Al3", "space_group": "C2/m", "property": "optical response and colour of a metal", "method": {"name": "r²SCAN", "program": "dft", "known_error": "In our tests on 21 metals, its reflectance near 633 nm missed the measured one by 4 percentage points in the median, but by 19 to 28 in copper, TiN and AuAl₂, and in an earlier test by 38 in VN."}, "notes": ["The spectrum is that of independent particles, without local fields or spin–orbit coupling. The free electrons' damping isn't calculated, but taken as 0.1 eV. The transitions between bands are smeared by 0.1 eV, and their lifetimes, which would smooth peaks and dips, are left out.", "A reflectance is a flat surface's at normal incidence, and the colour is that of its mirror reflection in daylight. They and ε are means over polarisations. The film is free-standing and has that mean ε, and the sunlight is AM1.5G. The sphere is far smaller than the wavelength, and a value for a range is a mean over photon energy.", "r²SCAN puts the filled d bands of Ag too high, so any transitions from them begin too low, in a true metal by some tenths of an eV.", "The lowest plasmon is taken as the first energy at which ε₁ rises through zero with an ε₂ under 2, or under 5 if that zero is sharp. The strongest peak of energy loss can lie far higher. Over 8 eV ε₁ often grazes zero, so the plasmon can be many eV wide, and another zero could have counted. Its energy hasn't been tested against measurement."], "structure": {"cell": {"a": 14.54, "b": 4.104, "c": 5.687, "beta": 103.04}, "sites": [["Ag", "2a", 0, 0, 0], ["Ag", "4i", 0.2025, 0, 0.6116], ["Ag", "4i", 0.3931, 0, 0.1846], ["Ag", "4i", 0.405, 0, 0.6902], ["Al", "2c", 0, 0, 0.5], ["Al", "4i", 0.1986, 0, 0.1098]], "relaxed_in": "r²SCAN", "starting_structure": "a calculated one from the Alexandria database"}, "values": {"unscreened_plasma_energy_of_free_electrons_eV": 7.64, "least_unscreened_plasma_energy_over_polarisations_eV": 7.04, "polarisation_of_plasmon_and_onset": "in the direction in which the crystal conducts best", "lowest_plasmon_eV": 9.18, "interband_onset_eV": null, "reflectance_percent": {"450 nm": 67, "550 nm": 66, "633 nm": 70, "650 nm": 71}, "permittivity_at_633_nm": {"ε1": -12, "ε2": 13}, "interband_ε2": {"0.5 eV": 60, "0.75 eV": 29, "1 eV": 16, "1.25 eV": 12, "1.5 eV": 12, "2 eV": 13, "3 eV": 7.5, "5 eV": 3.9}, "plasmonic_quality_−ε1/ε2_at_633_nm": 0.91, "colour_CIELAB": {"L*": 85, "a*": 2, "b*": 0, "C*": 2}, "sunlight_absorbed_by_an_opaque_piece_percent": 22, "daylight_through_a_10_nm_film_percent": 28, "width_of_hyperbolic_range_eV": 0.0, "absorption_of_a_small_sphere_in_water_um2_per_um3": {"400 to 700 nm": 18, "700 to 1350 nm": 3.0}, "mean_interband_ε2_from_800_to_2500_nm": 22}, "ground_state": {"method": "r²SCAN", "program": "dft", "energy_above_hull_meV_per_atom": 28, "magnetic_order": "none"}, "notes_on_the_results": {"notes": ["The free electrons' plasma energy is 7.64 eV (8.0 along b, 7.9 at 5° from c and 7.0 nearly perpendicular to the bc plane). The plasmon is given for light polarised in the direction in which the crystal conducts best. With the transitions between bands, the lowest plasmon lies at 9.18 eV, where that polarisation's ε₁ rises through zero and ε₂, with the free electrons' part, is 2.0.", "For light polarised in the direction in which the crystal conducts best, the ε₂ of the transitions between bands is already over 1 at 0.3 eV, the lowest energy that is looked at, so no onset is given. A clear window, in which it stays under 1 just above the plasmon, is looked for only where the plasmon lies under 5 eV.", "At 633 nm, depending on the polarisation, the reflectance runs from 68 to 71%, a contrast of 3 points.", "The absorption of a small sphere of it in water has no strong, clear peak between 0.5 and 5 eV, but rises to 117 μm² per μm³ by 5 eV. The sphere's plasmon needs ε₁ near −3.5 and a small ε₂."]}, "run_times": {"this_property": ["r²SCAN single point with independent-particle optics (10 atoms, 405 k-points, 123 bands, k·p interpolation between the k-points): 45 s on 16 vCPUs (AMD EPYC)."]}}